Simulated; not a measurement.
{"formula": "Sc2IrSi", "space_group": "P2_1/m", "property": "Mössbauer parameters", "of": {"nucleus": "193Ir"}, "method": {"name": "r²SCAN", "program": "dft", "known_error": "These runs use's own PAW data, which differ from the ground state's."}, "notes": ["Spin–orbit coupling is left out, which can move the gradients at and beside Ir. In our tests it moved some heavy elements' by next to nothing, and Bi's in Bi₂Se₃ by over half."], "values": {"sites": {"Ir": {"isomer_shift_mm_per_s": 1.41, "quadrupole_splitting_mm_per_s": -3.32, "Vzz_1e21_V_per_m2": -20.0, "asymmetry": 0.68, "Vzz_axis": "along b"}}}, "structure": {"cell": {"a": 5.517, "b": 4.339, "c": 6.552, "beta": 114.25}, "sites": [["Sc", "2e", 0.1476, 0.25, 0.3991], ["Sc", "2e", 0.2449, 0.25, 0.913], ["Ir", "2e", 0.6284, 0.25, 0.329], ["Si", "2e", 0.6566, 0.25, 0.758]], "relaxed_in": "r²SCAN", "starting_structure": "a calculated one from the Alexandria database"}, "ground_state": {"method": "r²SCAN", "program": "dft", "energy_above_hull_meV_per_atom": 102, "magnetic_order": "none"}, "notes_on_the_results": {"notes": ["The parameters are for atoms at rest. Velocities are for the γ ray of 73 keV. The splitting has the sign of eQVzz, for the ground level's tabulated quadrupole moment Q of +751 mb (Stone, IAEA, INDC(NDS)-0833, 2021).", "By Löwdin's projections in the DFT code, Ir's d orbitals hold 8.10 electrons, and dxy + dx²−y² − (dxz + dyz)/2 − dz² is +0.03, with z along the axis of Vzz. These counts move charge from anions to cations, so they compare only between sites with like neighbours, and to about 0.03 electron. A positive imbalance makes Vzz more positive, but uneven p orbitals, which aren't counted, often outweigh it.", "The isomer shift is against Ir metal, from the density at the nucleus by a straight line that is fitted to the measured shifts of 7 sites. So few sites make the known error itself unsure, and five of them are complex ions, which we calculated in salts of our own choice."]}, "run_times": {"this_property": ["r²SCAN single point with electric field gradients (8 atoms, 2,816 k-points): 35 s on 16 vCPUs (Intel Xeon).", "r²SCAN single point with electric field gradients on a coarser k-mesh as a check (8 atoms, 1,400 k-points): 67 s on 4 vCPUs (Intel Xeon).", "r²SCAN single point (8 atoms, 648 k-points): 22 s on 16 vCPUs (Intel Xeon).", "Together these used 20 vCPU-minutes."]}}